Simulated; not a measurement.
{"formula": "Mg2ZnO3", "space_group": "P-3m1", "property": "point defect", "of": {"defect": "Al on Mg's site"}, "method": {"name": "r²SCAN supercell at one k-point, searched from several starting structures in PBEsol, corrected for its size, and set against HSE06's band edges", "program": "VASP 6.6.1, with our DFT code for the band edges and the permittivity, and pydefect 0.10.1 for the correction", "known_error": "Twenty donors' levels were 0.15 eV from measured ones on average, but the seven deeper than 0.1 eV were 0.4 off and the worst 1.4; formation energies were 0.5 eV off for Schottky and Frenkel pairs, nearly all in halides, and a like calculation of neutral oxygen vacancies was 0.8 eV off."}, "notes": ["Charges from +1 to −1 were calculated, in a supercell of 96 atoms whose images lie 10.4 Å apart. There, at one mean-value k-point, away from Γ, VASP relaxed ten defect structures with PBEsol, and then, with r²SCAN, the best at each charge that the defect held. A relaxation stops, often at its first step in the second functional, once it is predicted to gain under 4 meV more in the first or 8 meV in the second, and that gain is counted. One that runs out of steps may have up to 50 meV left. The size correction (after Kumagai and Oba) uses a static permittivity of 12.3 to 14.2 by axis.", "The remaining notes are on the crystal's structure and ground state.", "The gap in r²SCAN is typically 20 to 30% too narrow, by our tests."], "caution": "Some of these results are doubtful; see the notes after them.", "values": {"host_band_gap_eV": 4.97, "stable_charges": [1, 0], "transition_levels": [{"charges": "+1/0", "above_valence_band_eV": 4.94, "below_conduction_band_eV": 0.02, "kind": "shallow donor"}], "formation_energy_with_fermi_level_at_valence_band_top_eV": {"+1": -2.55, "0": 2.39}, "formation_energy_with_fermi_level_in_mid_gap_eV": -0.07, "growth_for_these_energies": {"favours_the_defect": "most", "chemical_potentials_from_elements_at_0_K_eV": {"Al": -3.59, "Mg": -2.67}, "in_equilibrium_with": ["the phases into which the crystal would decompose, in its place", "elemental Zn", "solid MgO from the Materials Project", "solid ZnO from the Materials Project", "solid ZnAl₂O₄ from the Materials Project"]}}, "structure": {"cell": {"a": 2.991, "c": 7.307}, "sites": [["Mg", "2d", "1/3", "2/3", 0.3341], ["Zn", "1a", 0, 0, 0], ["O", "1b", 0, 0, 0.5], ["O", "2d", "1/3", "2/3", 0.8283]], "relaxed_in": "r²SCAN", "starting_structure": "a calculated one from the Materials Project"}, "ground_state": {"method": "r²SCAN", "program": "our DFT code", "energy_above_hull_meV_per_atom": 34, "magnetic_order": "none"}, "notes_on_the_results": {"notes": ["Aligned by the mean electrostatic potential, HSE06's valence-band top lies 0.92 eV below r²SCAN's, and its conduction-band bottom 0.17 eV above r²SCAN's, whose gap is 3.88 eV with the supercell's settings. Unless it is said below, a deep level stays put while those edges move, so its depth changes by that edge's shift.", "The level (+1/0) is shallow: no deeper state of its electron was found by a search that began in PBEsol, and a hydrogen-like model with a calculated band mass of 0.34 free-electron masses binds it by roughly 0.025 eV.", "At a charge of +1, it has 6 O at 1.95 to 1.98 Å, where Mg had 6 O at 2.10 Å.", "These energies put the crystal 34 meV per atom above its competing phases of other formulas, so it is taken as level with them, which narrows the chemical potentials' range or fixes them.", "At a charge of −1 the extra electrons spread widely from each of the search's usual starting structures that settled in PBEsol, whose conduction band lies too low. So four distorted starting structures were relaxed again at a k-point where that band lies 0.61 eV higher. None gave a settled structure with those electrons localised in the gap. A DX centre isn't ruled out.", "O₂ is taken as no richer than at 1000 K and 1 bar, and all else is at 0 K. With the Fermi level less than 2.55 eV above the valence-band top its energy is below zero, so it would form until it had pushed the Fermi level back.", "Only the nearest neighbours are listed, so longer bonds may be left out. HSE06 often makes so wide a gap too narrow, by a few tenths of an eV or, in the widest, by over 2 eV, so levels may lie further from one edge or both than is given, and one just inside the true gap may be missed. The edges' error also passes into the formation energies of charged states, and of those with a shallow or localised carrier.", "The remaining notes are on the crystal's structure and ground state.", "Learned potentials relaxed some other structures of this formula and put them higher, and DFT didn't calculate them, so one may still be lower."]}, "run_times": {"this_property": ["Our DFT code, r²SCAN single point (6 atoms, 243 k-points): 3 s on 4 vCPUs (AMD EPYC 9R45).", "Our DFT code, HSE06 single point with band energies (6 atoms, 147 k-points, bands at 3 k-points): 15 s on 16 vCPUs (AMD EPYC).", "Our DFT code, r²SCAN single point with band energies (6 atoms, 400 k-points, bands at 4 k-points): 3 s on 4 vCPUs (AMD EPYC 9R45).", "Our DFT code, r²SCAN DFPT Γ-point phonons, permittivity and Born charges with their ground state (6 atoms, 243 k-points, further k-points of its own for the field's response): 12 s on 4 vCPUs (AMD EPYC 9R45).", "pydefect, finite-size charge corrections, 10 runs: 2 to 3 s each on 4 vCPUs (AMD EPYC), summing to 24 s.", "Its runs, timed or not, include those on the perfect crystal, and any on an element, but not those behind its hull of competing phases."]}}